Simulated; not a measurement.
{"formula": "Sr2YbMoO6", "space_group": "P2_1/c", "property": "core-level binding energy in X-ray photoemission", "of": {"line": "Sr 3d5/2"}, "method": {"name": "r²SCAN+U (U = 2.7 eV on Mo) without the valence electrons' spin–orbit coupling, with a core electron taken out of one atom in a supercell of 80 atoms, and the valence electrons relaxed (ΔSCF)", "program": "dft", "known_error": "We have set no line with a U against a measurement. Without one, r²SCAN's own energies in crystals with a gap were usually too high, by up to 1.3 eV for a 1s line and 3.8 for others."}, "notes": ["The spins were started in the crystal's ferrimagnetic order.", "Counted from the valence band's top, an energy tells as much of that top as of the atom's charge, and a spectrum that is counted from the Fermi level would lie higher.", "The energies are the calculation's own, with no measured line to set their scale. In the supercell, the DFT code's search for a lower state of the electrons was off. Satellites, vibrations and surfaces are left out.", "The remaining notes are on the crystal's structure and ground state.", "r²SCAN binds trivalent Yb too weakly, by about 0.6 eV for each Yb atom beyond its usual error, and divalent YbCl₂ by 0.4, in our tests against measurement. It also puts Yb's filled 4f levels too high, which narrows the gap of a compound of divalent Yb or closes it.", "Beside the open 4f shell of trivalent Ce, Eu or Yb, the gap in r²SCAN+U usually opens at the 4f levels, and was 4 to 8 times too narrow in our tests on five oxides.", "r²SCAN+U can choose the wrong magnetic order, or give one to a crystal that really has none."], "caution": "The crystal's structure or ground state is in some doubt; see the notes after the results.", "values": {"binding_energy_from_the_valence_band_top_eV": 133.24, "counted_from": "the valence band's top"}, "structure": {"cell": {"a": 5.761, "b": 5.788, "c": 9.974, "beta": 124.74}, "sites": [["Sr", "4e", 0.2569, 0.0343, 0.752], ["Yb", "2a", 0, 0, 0], ["Mo", "2d", 0.5, 0, 0.5], ["O", "4e", 0.1894, 0.0174, 0.2632], ["O", "4e", 0.2681, 0.694, 0.0354], ["O", "4e", 0.3421, 0.2229, 0.0401]], "relaxed_in": "r²SCAN+U (U = 2.7 eV on Mo)", "starting_structure": "a calculated one from the Open Quantum Materials Database"}, "ground_state": {"method": "r²SCAN+U", "program": "dft", "energy_above_hull_meV_per_atom": 0, "magnetic_order": "ferrimagnetic"}, "notes_on_the_results": {"notes": ["The hole leaves the supercell charged. The DFT code adds 0.32 eV for its periodic images, with the electrons' permittivity of 6.0 to 7.0 that it gives in PBEsol+U.", "The remaining notes are on the crystal's structure and ground state.", "A further run with spin–orbit coupling ended with markedly other moments than the ground state's, which may or may not be the coupling's doing."]}, "run_times": {"this_property": ["r²SCAN+U single point (20 atoms, 36 k-points, spin-polarised): 4.0 min on 4 vCPUs (AMD EPYC).", "PBEsol+U DFPT permittivity and Born charges with their ground state, with its SCF unconverged (20 atoms, 108 k-points, spin-polarised): 2.0 min on 16 vCPUs (AMD EPYC).", "PBEsol+U DFPT permittivity and Born charges with their ground state (20 atoms, 108 k-points, 144-point k-mesh for the field's response in a reduced basis, spin-polarised): 12 min on 16 vCPUs (AMD EPYC).", "pydefect, image-charge correction: 2 s on 4 vCPUs (AMD EPYC).", "r²SCAN+U ΔSCF core-level binding energy from a ground state and a core-hole run (80 atoms, 9 k-points, spin-polarised): 2.1 h on 16 vCPUs (Intel Xeon).", "r²SCAN single point (20 atoms, 36 k-points, spin-polarised): 13 min on 4 vCPUs (AMD EPYC).", "r²SCAN ΔSCF core-level binding energy from a ground state and a core-hole run, with its SCF unconverged (40 atoms, 45 k-points, spin-polarised): 54 min on 16 vCPUs (Intel Xeon).", "Together these used 53 vCPU-hours."]}}